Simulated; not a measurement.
{"formula": "Ba3Te2Se", "space_group": "Immm", "property": "band gap under pressure", "method": {"name": "r²SCAN+rVV10, from cells of slightly less and more volume with the shape and atoms relaxed, at 0 K", "program": "dft", "known_error": "In our tests of r²SCAN on nine mostly stiff crystals without moments, the gap's dE/d ln V was on average 1.0 eV from the measured one and its dE/dP 7 meV per GPa, though a soft crystal's error per GPa can be many times that."}, "notes": ["The slopes leave out spin–orbit coupling, which can change them.", "The remaining notes are on the crystal's structure and ground state.", "The gap in r²SCAN+rVV10 is typically 20 to 30% too narrow, by our tests.", "With spin–orbit coupling a gap in r²SCAN+rVV10 is usually too narrow, so it needn't be nearer the real one than the gap without."], "caution": "The crystal's structure or ground state is in some doubt; see the notes after the results.", "values": {"gap_slope_with_pressure_meV_per_GPa": -56.0, "gap_slope_with_log_volume_eV": 1.94, "least_direct_gap_slope_with_log_volume_eV": 2.13, "hydrostatic_bulk_modulus_GPa": 34.6}, "structure": {"cell": {"a": 4.851, "b": 6.9, "c": 14.613}, "sites": [["Ba", "2a", 0, 0, 0], ["Ba", "4i", 0, 0, 0.3431], ["Te", "4j", 0.5, 0, 0.1692], ["Se", "2d", 0.5, 0, 0.5]], "relaxed_in": "r²SCAN+rVV10", "starting_structure": "a calculated one from the Alexandria database"}, "ground_state": {"method": "r²SCAN+rVV10", "program": "dft", "energy_above_hull_meV_per_atom": 17, "band_gap_eV": 1.94, "band_gap_with_spin_orbit_eV": 1.72, "magnetic_order": "none"}, "notes_on_the_results": {"notes": ["With 2% less and more volume (steps of 0.02 in ln V), and the shape and atoms relaxed, the pressure changes by +0.72 and −0.66 GPa, which is a bulk modulus of 34.6 GPa. Each 1% of volume changes a by 0.33%, b by 0.35% and c by 0.33%.", "The r²SCAN+rVV10 gap changes by −40 meV when squeezed and by +38 meV when stretched, so dE/d ln V is 1.94 eV and dE/dP is −56.0 meV per GPa.", "The least direct gap changes by −44 meV when squeezed and by +41 meV when stretched, so its dE/d ln V is 2.13 eV and its dE/dP is −61.4 meV per GPa.", "The remaining notes are on the crystal's structure and ground state.", "Another structure of this formula, one from OQMD in space group P-3m1, lies 5 meV per atom below the crystal."]}, "run_times": {"this_property": ["r²SCAN+rVV10 relaxation in a fixed cell, 6 runs (6 atoms, 160 k-points): from 7 s (1 step) to 9 s (3 steps) on 16 vCPUs (AMD EPYC), summing to 50 s.", "r²SCAN+rVV10 single point with band energies, 3 runs (6 atoms, 48 k-points, bands at 26 k-points): 7 to 9 s each on 4 vCPUs (AMD EPYC), summing to 25 s.", "Together these used 15 vCPU-minutes."]}}